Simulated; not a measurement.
{"formula": "Mg2PtZn3", "space_group": "R-3m", "property": "surface energy and work function", "of": {"face": "(0 1 -1 2)", "terminations": ["2 Zn, with Mg at 0.88 Å beneath it as cut", "Mg, with PtZn at 0.93 Å beneath it as cut"]}, "method": {"name": "r²SCAN on a slab", "program": "dft", "known_error": "In our r²SCAN tests, work functions were 0.2 eV too low on average and up to 0.7 (37 faces of 16 crystals), and five elements' mean surface energies within 21% of measurement; compounds' are untested."}, "notes": ["The surface stress is rough: in our test on one face of a metal, it went from 0.8 to 1.9 N/m with the mesh and the thickness.", "The slab's two sides differ, so its energy and stress are their means, and any pair of numbers is in the order of the terminations.", "The slab is bare and stoichiometric. A learned potential (PET-OMat) chose its cut and starting positions, from which r²SCAN relaxed it, with its middle held. A reconstruction may have been missed, and no other thickness was tried.", "The values leave out spin–orbit coupling."], "values": {"mean_surface_energy_J_per_m2": 1.28, "work_function_eV": [4.2, 3.77], "mean_tensile_surface_stress_averaged_over_directions_N_per_m": 1.3, "outer_atoms_move_out_from_slab_middle_A": [{"Zn": -0.07}, {"Mg": -0.19}]}, "structure": {"cell": {"a": 5.077, "c": 12.81}, "sites": [["Mg", "6c", 0, 0, 0.3712], ["Pt", "3a", 0, 0, 0], ["Zn", "9d", 0.5, 0, 0.5]], "relaxed_in": "r²SCAN", "starting_structure": "a calculated one from the Alexandria database", "slab": {"atoms": 24, "thickness_A": 14.5, "surface_cell": {"a": 5.08, "b": 5.18, "gamma": 90.0}}}, "ground_state": {"method": "r²SCAN", "program": "dft", "energy_above_hull_meV_per_atom": 0, "magnetic_order": "none"}, "notes_on_the_results": {"notes": ["The cut breaks 30.4 Mg–Zn (3.00 to 3.03 Å), 7.6 Mg–Mg (3.09 Å), 7.6 Mg–Pt (2.97 Å), 7.6 Pt–Zn (2.59 Å) and 7.6 Zn–Zn (2.54 Å) bonds per nm², for the two new faces together.", "Another cut of this face gives 1.26 J/m².", "The remaining notes are on the crystal's structure and ground state.", "The crystal's relaxation began in space group C2/m with 6 atoms in the primitive cell, and ended within 0.03 Å of the higher symmetry of space group R-3m."]}, "run_times": {"this_property": ["The learned potential PET-OMat, first guess at the structure, which DFT may not use (6 atoms): 9 s on 4 vCPUs (Intel Xeon).", "The learned potential PET-OMat, screening and relaxations of candidate slabs, 4 runs (at most 112 atoms): from 52 s (1 face) to 3.5 min (12 faces) on 16 vCPUs (AMD EPYC), summing to 6.6 min.", "r²SCAN relaxation in a fixed cell, 7 runs (cell with vacuum): from 40 s (24 atoms, 56 k-points, 5 steps) to 2.1 min (48 atoms, 35 k-points, 5 steps) on 16 vCPUs, summing to 9.7 min.", "r²SCAN single point, 5 runs: from 45 s (6 atoms, 1,936 k-points) to 17 min (24 atoms, 121 k-points, cell with vacuum) on 4 vCPUs, summing to 28 min.", "r²SCAN single point, 9 runs: from 18 s (6 atoms, 2,178 k-points) to 3.1 min (48 atoms, 77 k-points, cell with vacuum) on 16 vCPUs, summing to 12 min.", "Together these used 9.4 vCPU-hours.", "These runs were for 7 cuts of its faces together."]}}